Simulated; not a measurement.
{"formula": "C15H15Cl2N5OPd", "space_group": "P-1", "property": "orbital make-up of the electronic states", "method": {"name": "r²SCAN+rVV10, with Löwdin's projections of the states", "program": "our DFT code", "known_error": "In our tests on 61 crystals, our DFT code and VASP agreed within 0.05 eV on a centre and 1 point on a share nine times in ten, but another choice of orbitals often changes a share by 10 to 60% of itself, and typically moves a centre by 0.1 eV, or by 0.3 for an early metal's d and 0.7 for a metal's p."}, "notes": ["Our DFT code projects the states on free atoms' orbitals, made orthogonal by Löwdin's method, and our own script averages over energy, so counts and shares are approximate.", "A shell's centre is the mean energy of the middle 80% of its filled states, over all its element's atoms, and its marks are the means around their 10% and 90% points. Its count includes its share of the bonds, so a formally empty shell has one too.", "What a shell has below the lowest energy that is counted, as in the 2s bands of N, O and F, is left out, so its count can be short.", "Energies are from the valence-band top, and states are counted down to −12 eV. A shell may have gaps between its marks, so its centre is a mean and needn't be a level. Weight in a distant band can pull a mark far out, and the centre too.", "The shares of the highest filled and the lowest empty state are means over any states that are degenerate with them. Those within 0.3 eV can differ, since a flatter band nearby can outweigh that state.", "The rest of the states lies in shells that aren't named, such as most elements' outer s, or in no orbital, as between the atoms. Most metals' empty p shells aren't projected on, so their neighbours' counts and shares take in part of that weight.", "The remaining notes are on the crystal's structure and ground state.", "In a crystal of molecules, the gap in r²SCAN+rVV10 was typically 35 to 45% narrower than by G₀W₀ in our tests."], "structure": {"cell": {"a": 7.481, "b": 9.057, "c": 12.914, "alpha": 94.75, "beta": 98.04, "gamma": 105.71}, "sites": [["Pd", "2i", 0.2464, 0.3958, 0.0084], ["C", "2i", 0.0817, 0.9605, 0.6595], ["C", "2i", 0.1431, 0.897, 0.5693], ["C", "2i", 0.1656, 0.7437, 0.2291], ["C", "2i", 0.1811, 0.6048, 0.1829], ["C", "2i", 0.1837, 0.867, 0.1707], ["C", "2i", 0.2201, 0.8498, 0.0686], ["C", "2i", 0.2296, 0.4487, 0.515], ["C", "2i", 0.2334, 0.5106, 0.7071], ["C", "2i", 0.2403, 0.7096, 0.028], ["C", "2i", 0.279, 0.3653, 0.434], ["C", "2i", 0.285, 0.4239, 0.6177], ["C", "2i", 0.2898, 0.6824, 0.9245], ["C", "2i", 0.3494, 0.812, 0.8629], ["C", "2i", 0.3806, 0.262, 0.4591], ["C", "2i", 0.431, 0.2464, 0.5647], ["O", "2i", 0.1217, 0.5868, 0.6958], ["N", "2i", 0.1913, 0.8481, 0.496], ["N", "2i", 0.2175, 0.5883, 0.0851], ["N", "2i", 0.2894, 0.54, 0.8981], ["N", "2i", 0.3292, 0.495, 0.8027], ["N", "2i", 0.3847, 0.3256, 0.643], ["H", "2i", -0.023, 0.0186, 0.6323], ["H", "2i", 0.0189, 0.8676, 0.7036], ["H", "2i", 0.1394, 0.7525, 0.3095], ["H", "2i", 0.1532, 0.5325, 0.4998], ["H", "2i", 0.1621, 0.5032, 0.2231], ["H", "2i", 0.1685, 0.9766, 0.2023], ["H", "2i", 0.1999, 0.0449, 0.7109], ["H", "2i", 0.2388, 0.3801, 0.3525], ["H", "2i", 0.2305, 0.944, 0.0211], ["H", "2i", 0.2267, 0.8438, 0.827], ["H", "2i", 0.3822, 0.4022, 0.8026], ["H", "2i", 0.4411, 0.9117, 0.9161], ["H", "2i", 0.4254, 0.7821, 0.8023], ["H", "2i", 0.4229, 0.1951, 0.3984], ["H", "2i", 0.4869, 0.8316, 0.4134], ["Cl", "2i", 0.1893, 0.2484, 0.1434], ["Cl", "2i", 0.295, 0.1921, 0.9087]], "relaxed_in": "r²SCAN+rVV10", "starting_structure": "a measured one from the Crystallography Open Database"}, "values": {"filled_shells": {"Pd 4d": {"electrons_per_atom": 8.7, "centre_eV": -1.58, "lower_mark_eV": -4.6, "upper_mark_eV": -0.1}, "C 2p": {"electrons_per_atom": 2.7, "centre_eV": -5.04, "lower_mark_eV": -9.2, "upper_mark_eV": -1.6}, "O 2p": {"electrons_per_atom": 4.6, "centre_eV": -3.21, "lower_mark_eV": -6.5, "upper_mark_eV": -0.7}, "N 2p": {"electrons_per_atom": 3.4, "centre_eV": -4.52, "lower_mark_eV": -9.3, "upper_mark_eV": -1.1}, "H 1s": {"electrons_per_atom": 0.6, "centre_eV": -5.67, "lower_mark_eV": -9.4, "upper_mark_eV": -3.2}, "Cl 3p": {"electrons_per_atom": 5.5, "centre_eV": -1.59, "lower_mark_eV": -3.3, "upper_mark_eV": -0.3}}, "shares_within_0.3_eV_of_the_valence_band_top_percent": {"Pd 4d": 49, "Cl 3p": 28, "C 2p": 11, "N 2p": 7, "O 2p": 1, "H 1s": 1, "the rest": 4}, "shares_within_0.3_eV_of_the_conduction_band_bottom_percent": {"C 2p": 51, "N 2p": 26, "Pd 4d": 8, "O 2p": 4, "Cl 3p": 4, "H 1s": 2, "the rest": 5}, "shares_of_the_highest_filled_state_percent": {"Pd 4d": 49, "Cl 3p": 23, "N 2p": 11, "C 2p": 10, "O 2p": 2, "H 1s": 1, "the rest": 5}, "shares_of_the_lowest_empty_state_percent": {"C 2p": 51, "N 2p": 30, "Pd 4d": 6, "O 2p": 3, "H 1s": 3, "Cl 3p": 3, "the rest": 5}}, "ground_state": {"method": "r²SCAN+rVV10", "program": "our DFT code", "energy_above_hull_meV_per_atom": 260, "magnetic_order": "none"}, "notes_on_the_results": {"notes": ["The remaining notes are on the crystal's structure and ground state.", "Its volume ends 8% smaller than in the measured structure from which it began. The calculation leaves out thermal and zero-point expansion."]}, "run_times": {"this_property": ["Our DFT code, r²SCAN+rVV10 single point with density of states (78 atoms, 36 k-points, 280-point k-mesh for the density of states): 6.9 min on 16 vCPUs (Intel Xeon)."]}}